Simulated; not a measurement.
{"formula": "YScO3", "space_group": "Pnma", "property": "surface energy and band edges", "of": {"face": "(1 0 0)", "termination": "2 O, with YO at 0.77 Å beneath it as cut"}, "method": {"name": "r²SCAN on a slab, with HSE06 for the band edges that are marked so", "program": "dft", "known_error": "In our tests on ten faces, ionisation energies were on average 0.4 eV off in HSE06 and 0.8 in r²SCAN, and up to 1.1 and 1.7 too low (MgO), and seven faces' affinities 0.3 and 0.4 eV off on average, and up to 0.9 and 1.2; the surface energy is untested."}, "notes": ["The band edges are the crystal's own, and leave out the face's states in the gap.", "The cut breaks 14.0 Y–O (2.32 to 2.54 Å) and 9.3 Sc–O (2.10 Å) bonds per nm², for the two new faces together.", "The slab is bare and stoichiometric. A learned potential (PET-OMat) chose its cut and starting positions, from which r²SCAN relaxed it, with its middle held. A reconstruction may have been missed.", "The remaining notes are on the crystal's structure and ground state.", "The gap in r²SCAN is typically 20 to 30% too narrow, by our tests."], "values": {"surface_energy_J_per_m2": 1.43, "ionisation_energy_eV": 6.4, "electron_affinity_eV": 1.34, "ionisation_energy_hse06_eV": 7.07, "electron_affinity_hse06_eV": 0.73, "gap_at_face_eV": 3.94, "filled_surface_states_above_valence_top_eV": 0.28, "empty_surface_states_below_conduction_bottom_eV": 0.84, "tensile_surface_stress_averaged_over_directions_N_per_m": 0.7, "outer_atoms_move_out_from_slab_middle_A": {"O": -0.3}}, "structure": {"cell": {"a": 5.712, "b": 7.912, "c": 5.42}, "sites": [["Y", "4c", 0.0631, 0.25, 0.4801], ["Sc", "4a", 0, 0, 0], ["O", "4c", 0.4433, 0.25, 0.6294], ["O", "8d", 0.194, 0.5678, 0.6912]], "relaxed_in": "r²SCAN", "starting_structure": "a calculated one from the Materials Project", "slab": {"atoms": 60, "thickness_A": 17.1, "surface_cell": {"a": 5.42, "b": 7.91, "gamma": 90.0}}}, "ground_state": {"method": "r²SCAN", "program": "dft", "energy_above_hull_meV_per_atom": 15, "magnetic_order": "none"}, "run_times": {"this_property": ["The learned potential PET-OMat, first guess at the structure, which DFT may not use (20 atoms): 9 s on 4 vCPUs (AMD EPYC).", "The learned potential PET-OMat, screening and relaxations of candidate slabs, 3 runs (at most 128 atoms): from 83 s (1 face) to 9.2 min (14 faces) on 16 vCPUs (AMD EPYC), summing to 13 min.", "r²SCAN relaxation in a fixed cell, 6 runs (cell with vacuum): from 86 s (40 atoms, 9 k-points, 7 steps) to 20 min (120 atoms, 6 k-points, 7 steps) on 16 vCPUs, summing to 42 min.", "r²SCAN single point, 8 runs: from 7 s (40 atoms, 45 k-points) to 2.8 min (80 atoms, 9 k-points, cell with vacuum) on 16 vCPUs, summing to 8.9 min.", "r²SCAN single point, 4 runs: from 8 s (20 atoms, 60 k-points) to 49 s (40 atoms, 12 k-points, cell with vacuum) on 4 vCPUs (AMD EPYC), summing to 1.7 min.", "r²SCAN single point with band energies, 3 runs (cell with vacuum): from 1.7 min (60 atoms, 12 k-points, bands at 22 k-points) to 19 min (120 atoms, 9 k-points, bands at 10 k-points) on 16 vCPUs, summing to 26 min.", "r²SCAN single point with band energies, 2 runs (20 atoms, bands at 1 k-point): 6 s (24 k-points) and 7 s (36 k-points) on 4 vCPUs (AMD EPYC).", "HSE06 single point with band energies (20 atoms, 24 k-points, bands at 1 k-point): 35 s on 16 vCPUs (AMD EPYC).", "HSE06 single point, 2 runs (80 atoms, 4 k-points, cell with vacuum): 19 to 34 min each on 32 vCPUs.", "HSE06 single point (40 atoms, 6 k-points, cell with vacuum): 5.8 min on 16 vCPUs (Intel Xeon).", "Together these used 54 vCPU-hours.", "These runs were for 3 cuts of its faces together."]}}